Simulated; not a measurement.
{"formula": "KEuPd2F8", "space_group": "I422", "property": "magnetic ground state among collinear orders", "method": {"name": "r²SCAN", "program": "dft", "known_error": "On compounds whose moments are Eu's in our tests, it told rightly whether a magnet has a net moment or is an antiferromagnet in 40 of 65, gave a net moment to 25 of the 51 antiferromagnets, and gave moments to all 6 that have no magnetic order. Its competing phases and elements may have used any of our builds. Put on one zero, their energies agreed within 0.13 meV per atom in nine of ten, but about one magnetic run in fifty ended in another state."}, "notes": ["The moments are spins alone, and a site's is that within a sphere whose radius is about 0.4 of its atom's shortest bond.", "The polarisation is averaged over about 0.1 eV.", "r²SCAN can make the volume of a compound of divalent Eu 5% too small. It also binds trivalent Eu too weakly, by about 0.6 eV for each Eu atom beyond its usual error, in our test against measurement.", "r²SCAN can choose the wrong magnetic order in a metal."], "caution": "Some of these results are doubtful; see the notes after them.", "values": {"magnetic_order": "ferromagnetic", "kind_of_order_is_decided_in_this_method": true, "net_moment_μB_per_formula_unit": 6.0, "magnetisation_T": 0.39, "site_moments_μB": {"Eu": 6.1, "Pd": -0.06}, "spin_polarisation_at_fermi_level_percent": 99, "whole_band_gap_of_the_insulating_spin_eV": 1.73, "list_of_orders": [{"order": "parallel spins", "energy_meV_per_magnetic_atom": 0}, {"order": "spins opposed in all of the Eu–Eu pairs at 5.79 Å and half at 6.70 Å", "energy_meV_per_magnetic_atom": 5.7}, {"order": "spins opposed in none of the Eu–Eu pairs at 5.79 Å and all at 6.70 Å", "energy_meV_per_magnetic_atom": 5.8}]}, "structure": {"cell": {"a": 5.794, "c": 10.604}, "sites": [["K", "2a", 0, 0, 0], ["Eu", "2b", 0, 0, 0.5], ["Pd", "4d", 0, 0.5, 0.25], ["F", "16k", 0.1551, 0.3108, 0.6192]], "relaxed_in": "r²SCAN", "starting_structure": "a calculated one, made by putting other elements into a structure from the Materials Project or the Crystallography Open Database and relaxing it with the learned potential PET-OMat"}, "ground_state": {"method": "r²SCAN", "program": "dft", "energy_above_hull_meV_per_atom": 29}, "notes_on_the_results": {"notes": ["By their coarse meshes of k-points, the list's energies can be several meV off.", "Its Eu has a moment of about 6 μB, which marks it as trivalent, or nearly so. The real trivalent ion has no moment in its ground state, since its orbital moment, which is left out here, cancels its spin. r²SCAN also puts its one empty majority-spin 4f level at or just above the Fermi level, which closes any real gap or makes it far too narrow.", "This is the lowest state found from 11 collinear starts. The list's distances and energies, per Eu, are from rougher runs with fewer k-points, on the structure relaxed from parallel spins. With the full k-points, and relaxed only where that promised a gain, the best other state lies 5.7 meV per Eu higher.", "The ground state's Fermi level lies about 0.1 eV below a gap of about 1.4 eV, with 1 hole between them for every 12 atoms. It is a half-metal, with its gap in the minority spin. r²SCAN puts europium's filled 4f states too high, which often closes a gap, and then makes its magnetic order and spin polarisation unreliable. In that functional the crystal's electrons nearly fill whole bands, so the real one may well be a semiconductor."]}}